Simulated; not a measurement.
{"formula": "KPdPS4", "space_group": "P4_2/mnm", "property": "electric field gradients and quadrupole couplings", "method": {"name": "r²SCAN+rVV10", "program": "dft", "known_error": "In our tests on 74 crystals, 83 quadrupole couplings of various elements lay typically 10% from the measured ones, and within 25% four times in five, though small ones can be far off."}, "notes": ["The gradients are for atoms at rest. Vzz is the tensor's principal value of largest size. A coupling is the size of eQVzz/h, for the isotope's tabulated quadrupole moment Q (Stone, IAEA, INDC(NDS)-0833, 2021). A site's number counts its element's sites in the structure's order.", "The remaining notes are on the crystal's structure and ground state.", "A real form can lie above another if it is made at high pressure or temperature. DFT can also misrank two forms, as r²SCAN puts rutile above anatase, and hcp Co above bcc.", "The gap in r²SCAN+rVV10 is typically 20 to 30% too narrow, by our tests."], "caution": "Some of these results are doubtful; see the notes after them.", "values": {"sites": {"K": {"Vzz_1e21_V_per_m2": -0.56, "asymmetry": 0.0, "Vzz_axis": "along c", "isotope": "39K", "quadrupole_coupling_size_MHz": 0.823, "highest_NQR_line_MHz": 0.412}, "Pd1": {"Vzz_1e21_V_per_m2": null}, "Pd2": {"Vzz_1e21_V_per_m2": null}, "P": {"Vzz_1e21_V_per_m2": -1.1, "asymmetry": 0.79}, "S1": {"Vzz_1e21_V_per_m2": -15.1, "asymmetry": 0.97, "isotope": "33S", "quadrupole_coupling_size_MHz": 25.3, "highest_NQR_line_MHz": 14.5}, "S2": {"Vzz_1e21_V_per_m2": 14.5, "asymmetry": 0.99, "isotope": "33S", "quadrupole_coupling_size_MHz": 24.4, "highest_NQR_line_MHz": 14.0}}}, "structure": {"cell": {"a": 8.573, "c": 10.378}, "sites": [["K", "4d", 0, 0.5, 0.25], ["Pd", "2a", 0, 0, 0], ["Pd", "2b", 0, 0, 0.5], ["P", "4f", 0.2492, 0.2492, 0], ["S", "8i", 0.2288, 0.4873, 0], ["S", "8j", 0.1426, 0.1426, 0.1524]], "relaxed_in": "r²SCAN+rVV10", "starting_structure": "a calculated one from the Materials Project"}, "ground_state": {"method": "r²SCAN+rVV10", "program": "dft", "energy_above_hull_meV_per_atom": 8, "magnetic_order": "none"}, "notes_on_the_results": {"notes": ["In 10²¹ V/m², Vzz comes out as −12.5 (asymmetry 0.10) at Pd1 and −12.2 (asymmetry 0.08) at Pd2. That isn't given as a value, since it's what is left of large parts that cancel, on which our codes have disagreed.", "Where the asymmetry is near 1, Vzz's sign and axis say little.", "The remaining notes are on the crystal's structure and ground state.", "The crystal lies 8 meV per atom above another structure of this formula, one from OQMD in space group I4/mcm."]}, "run_times": {"this_property": ["r²SCAN+rVV10 single point with electric field gradients (28 atoms, 54 k-points): 13 s on 16 vCPUs (AMD EPYC)."]}}